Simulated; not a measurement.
{"material": "Be(0001) on LiCl(001) (rock salt structure)", "family": "metal films on oxides and halides", "design": {"metal": "Be(0001)", "substrate": "LiCl(001)"}, "interface": "Be(0001) on LiCl(001) (rock salt structure)", "metal_structure": "hcp", "model": "A clean film on a clean face, at 0 K. It is strained to a common cell with at least six of its atoms to a layer, and never to a smaller one or a multiple of that, even where the two lattices match, so it usually meets the face at many different sites. The work of adhesion is the work to part them, or twice the metal's surface energy if that is less. The contact angle follows from it by the Young–Dupré equation.", "method": "r²SCAN+rVV10 with PAW, in the DFT code. The learned potential PET-MAD searched for the face's reconstruction and the film's placing, and DFT relaxed the lowest that it found, with the ceramic's lower half held and the film's outer layers rigid. There is no dipole correction. Each material's crystal, the ceramic's surface energy and the metal's were calculated once beforehand, and aren't among this design's timed runs. The crystals are from the DFT code, and a surface energy whose method isn't given above is from the DFT code.", "check_against_measurements": {"summary": "The work of adhesion was compared with published wetting, mostly read at second hand (Harding 1970, Ogino 1973, Li 1992, Gladkikh 2015, and others). Nearly all is of liquid drops, whose works were divided by 0.78, the median ratio of the liquids' measured tensions to the calculated surface energies. On 46 pairs, changes were 0.73 J/m² off, against 0.84 for predicting none, but changes of substrate alone were no better than predicting none, and Fe, Co and Ni on silica came out about 1 J/m² too low. So the least change is supported only for a change of metal. A single contact angle, fitted to all pairs, does better, at 0.60. Pairs that reacted in the laboratory were left out, though some are allowed here, such as Ti on MgO. The angle was not scored, and the height and the barrier are unchecked. Three pairs that were found later, on Y₂O₃ and BaTiO₃, were missed by 0.4 to 0.6 J/m², and leave those figures nearly as they are. Only 16 of the listed crystals were compared, so the rest are unchecked, as are films of Sb, Bi and compounds.", "properties": {"work of adhesion": {"bar": "missed, with an error in a change of 0.73 J/m² where at most 0.45 was allowed, and 73% of signs right where 80% were needed", "least_change_taken_as_resolved": "0.8 J/m²"}}, "failed": {"a work of adhesion's change between two substrates": "an error in a change of 0.68 J/m², against a bar of 0.45 and 0.60 for predicting no change"}}, "work_of_adhesion_J_per_m2": 0.24, "work_to_part_J_per_m2": 0.24, "work_to_part_before_sides_relax_J_per_m2": 0.24, "work_to_part_by_PET_MAD_J_per_m2": 0.08, "given_back_as_sides_relax_J_per_m2": {"film": 0.0, "ceramic": 0.0}, "contact_angle_degrees": 152, "metal_surface_energy_J_per_m2": 1.99, "ceramic_surface_energy_mean_of_both_faces_J_per_m2": 0.29, "first_layer_above_highest_ceramic_atom_angstrom": 3.47, "first_layer_to_nearest_ceramic_atom": {"Be–Cl": {"least_angstrom": 3.48, "mean_angstrom": 3.78, "film_atoms": 15, "film_atoms_near_the_least": 8, "near_means_within_angstrom": 0.35}, "Be–Li": {"least_angstrom": 3.63, "mean_angstrom": 3.88, "film_atoms": 15, "film_atoms_near_the_least": 11, "near_means_within_angstrom": 0.35}}, "in_the_top_angstrom_of_a_cell_of_the_bare_face": "1 Cl and 1 Li", "area_angstrom2": 64.5, "film_principal_strains": [0.0052, -0.0327], "angle_as_laid_between_film_shortest_in_plane_bond_and_face_shortest_repeat_degrees": 12.5, "k_mesh": [3, 3, 1], "electron_barrier_with_HSE06_edges_eV": 5.18, "ceramic_HSE06_gap_on_its_mesh_eV": 7.9, "barrier_range_over_the_middle_atoms_eV": 0.15, "barrier_definition": "The bulk's HSE06 conduction edge, lined up on the electrostatic potential at the slab's middle atoms, less the slab's r²SCAN+rVV10 Fermi level. The range is the span of those atoms' line-ups. That span is between single sites of a thin, relaxed slab, and isn't the mean's error. In 173 test designs the innermost atoms alone moved the mean by at most about 0.25 eV.", "crystals": ["LiCl is indexed in Fm-3m, with a = 5.080 Å, as DFT relaxed it. It started from the Crystallography Open Database's entry 1010326, which PET-MAD relaxed first."], "structure_relaxed_by_PET_MAD": {"cell_angstrom": [[3.592, 7.184, 0.0], [-7.184, 3.592, 0.0], [0.0, 0.0, 27.567]], "elements": ["Cl", "Cl", "Cl", "Cl", "Cl", "Li", "Li", "Li", "Li", "Li", "Cl", "Cl", "Cl", "Cl", "Cl", "Li", "Li", "Li", "Li", "Li", "Cl", "Cl", "Cl", "Cl", "Cl", "Li", "Li", "Li", "Li", "Li", "Cl", "Cl", "Cl", "Cl", "Cl", "Li", "Li", "Li", "Li", "Li", "Be", "Be", "Be", "Be", "Be", "Be", "Be", "Be", "Be", "Be", "Be", "Be", "Be", "Be", "Be", "Be", "Be", "Be", "Be", "Be", "Be", "Be", "Be", "Be", "Be", "Be", "Be", "Be", "Be", "Be", "Be", "Be", "Be", "Be", "Be", "Be", "Be", "Be", "Be", "Be", "Be", "Be", "Be", "Be", "Be", "Be", "Be", "Be", "Be", "Be", "Be", "Be", "Be", "Be", "Be", "Be", "Be", "Be", "Be", "Be"], "positions_angstrom": [[-1.797, 5.385, 5.5], [-1.797, 8.977, 5.5], [-5.389, 5.385, 5.5], [1.795, 5.385, 5.5], [-1.797, 1.793, 5.5], [-3.594, 3.589, 5.667], [-3.594, 7.181, 5.667], [3.59, 7.181, 5.667], [-0.002, 3.589, 5.667], [-0.002, 7.181, 5.667], [-3.592, 3.592, 8.105], [-3.592, 7.184, 8.105], [0.0, 0.0, 8.105], [-0.0, 3.592, 8.105], [-0.0, 7.184, 8.105], [-1.796, 5.388, 8.105], [-1.796, 8.98, 8.105], [-5.388, 5.388, 8.105], [1.796, 5.388, 8.105], [-1.796, 1.796, 8.105], [-1.792, 5.387, 10.691], [-1.794, 8.979, 10.691], [-5.388, 5.388, 10.69], [1.797, 5.388, 10.691], [-1.793, 1.795, 10.696], [-3.591, 3.594, 10.73], [-3.593, 7.186, 10.729], [-0.001, 0.003, 10.731], [-0.001, 3.595, 10.725], [0.002, 7.187, 10.724], [-3.589, 3.591, 13.263], [-3.59, 7.178, 13.26], [3.596, 7.181, 13.271], [0.007, 3.598, 13.272], [-0.0, 7.185, 13.272], [-1.794, 5.385, 13.17], [-1.788, 8.974, 13.166], [-5.39, 5.388, 13.164], [1.8, 5.394, 13.169], [-1.792, 1.799, 13.182], [-1.743, 1.535, 16.644], [-2.459, 3.692, 16.603], [-4.622, 4.174, 16.61], [-6.77, 4.653, 16.608], [-1.03, 5.366, 16.63], [-3.176, 5.845, 16.612], [-5.335, 6.317, 16.628], [-0.311, 3.208, 16.587], [0.415, 7.043, 16.586], [-1.744, 7.526, 16.616], [-3.902, 8.007, 16.602], [1.136, 4.89, 16.63], [-0.309, 9.198, 16.614], [-2.456, 9.673, 16.63], [-4.622, 10.15, 16.609], [-0.512, 1.947, 18.468], [-1.232, 4.099, 18.466], [-3.386, 4.58, 18.462], [-5.541, 5.058, 18.478], [0.207, 5.778, 18.463], [-1.949, 6.256, 18.472], [-4.105, 6.736, 18.46], [-6.261, 7.212, 18.46], [1.641, 7.451, 18.466], [-0.512, 7.932, 18.462], [-2.667, 8.41, 18.471], [-4.824, 8.89, 18.477], [-2.666, 2.425, 18.469], [-4.823, 2.904, 18.468], [-3.387, 10.566, 18.457], [-1.745, 1.533, 20.282], [-2.463, 3.688, 20.282], [-4.619, 4.167, 20.282], [-6.774, 4.646, 20.282], [-1.027, 5.365, 20.282], [-3.182, 5.844, 20.282], [-5.337, 6.322, 20.282], [-0.308, 3.209, 20.282], [0.41, 7.041, 20.282], [-1.745, 7.52, 20.282], [-3.9, 7.999, 20.282], [1.129, 4.886, 20.282], [-0.308, 9.196, 20.282], [-2.463, 9.675, 20.282], [-4.619, 10.154, 20.282], [-0.548, 1.932, 22.067], [-1.266, 4.088, 22.067], [-3.421, 4.566, 22.067], [-5.576, 5.045, 22.067], [0.171, 5.764, 22.067], [-1.984, 6.243, 22.067], [-4.14, 6.722, 22.067], [-6.295, 7.201, 22.067], [1.608, 7.44, 22.067], [-0.548, 7.919, 22.067], [-2.703, 8.398, 22.067], [-4.858, 8.877, 22.067], [-2.703, 2.411, 22.067], [-4.858, 2.89, 22.067], [-3.421, 10.553, 22.067]]}, "structure_relaxed_by_DFT": {"cell_angstrom": [[3.592, 7.184, 0.0], [-7.184, 3.592, 0.0], [0.0, 0.0, 27.567]], "elements": ["Cl", "Cl", "Cl", "Cl", "Cl", "Li", "Li", "Li", "Li", "Li", "Cl", "Cl", "Cl", "Cl", "Cl", "Li", "Li", "Li", "Li", "Li", "Cl", "Cl", "Cl", "Cl", "Cl", "Li", "Li", "Li", "Li", "Li", "Cl", "Cl", "Cl", "Cl", "Cl", "Li", "Li", "Li", "Li", "Li", "Be", "Be", "Be", "Be", "Be", "Be", "Be", "Be", "Be", "Be", "Be", "Be", "Be", "Be", "Be", "Be", "Be", "Be", "Be", "Be", "Be", "Be", "Be", "Be", "Be", "Be", "Be", "Be", "Be", "Be", "Be", "Be", "Be", "Be", "Be", "Be", "Be", "Be", "Be", "Be", "Be", "Be", "Be", "Be", "Be", "Be", "Be", "Be", "Be", "Be", "Be", "Be", "Be", "Be", "Be", "Be", "Be", "Be", "Be", "Be"], "positions_angstrom": [[-1.797, 5.385, 5.5], [-1.797, 8.977, 5.5], [-5.389, 5.385, 5.5], [1.795, 5.385, 5.5], [-1.797, 1.793, 5.5], [-3.594, 3.589, 5.667], [-3.594, 7.181, 5.667], [3.59, 7.181, 5.667], [-0.002, 3.589, 5.667], [-0.002, 7.181, 5.667], [-3.592, 3.592, 8.105], [-3.592, 7.184, 8.105], [0.0, 0.0, 8.105], [0.0, 3.592, 8.105], [0.0, 7.184, 8.105], [-1.796, 5.388, 8.105], [-1.796, 8.98, 8.105], [-5.388, 5.388, 8.105], [1.796, 5.388, 8.105], [-1.796, 1.796, 8.105], [-1.796, 5.388, 10.639], [-1.796, 8.979, 10.639], [-5.388, 5.388, 10.639], [1.796, 5.388, 10.639], [-1.796, 1.796, 10.639], [-3.592, 3.592, 10.683], [-3.592, 7.184, 10.683], [-0.0, -0.0, 10.684], [-0.0, 3.591, 10.683], [0.0, 7.183, 10.683], [-3.592, 3.592, 13.214], [-3.593, 7.184, 13.215], [3.592, 7.184, 13.215], [-0.001, 3.591, 13.218], [0.001, 7.183, 13.218], [-1.797, 5.388, 13.09], [-1.796, 8.979, 13.089], [-5.388, 5.386, 13.09], [1.797, 5.388, 13.091], [-1.796, 1.796, 13.09], [-1.751, 1.534, 16.714], [-2.466, 3.686, 16.687], [-4.628, 4.168, 16.693], [-6.777, 4.648, 16.687], [-1.036, 5.364, 16.708], [-3.183, 5.84, 16.691], [-5.342, 6.316, 16.704], [-0.314, 3.207, 16.669], [0.408, 7.039, 16.667], [-1.752, 7.519, 16.699], [-3.908, 8.001, 16.682], [1.126, 4.887, 16.704], [-0.314, 9.195, 16.695], [-2.464, 9.669, 16.7], [-4.626, 10.149, 16.691], [-0.496, 1.95, 18.538], [-1.215, 4.104, 18.537], [-3.37, 4.584, 18.534], [-5.526, 5.062, 18.548], [0.222, 5.782, 18.536], [-1.934, 6.259, 18.545], [-4.088, 6.739, 18.531], [-6.244, 7.218, 18.534], [1.658, 7.456, 18.539], [-0.496, 7.936, 18.532], [-2.652, 8.415, 18.542], [-4.807, 8.894, 18.545], [-2.652, 2.429, 18.542], [-4.807, 2.907, 18.54], [-3.37, 10.571, 18.529], [-1.748, 1.532, 20.351], [-2.466, 3.688, 20.351], [-4.622, 4.166, 20.351], [-6.777, 4.645, 20.351], [-1.03, 5.364, 20.351], [-3.185, 5.843, 20.351], [-5.34, 6.322, 20.351], [-0.311, 3.208, 20.351], [0.407, 7.04, 20.351], [-1.748, 7.519, 20.351], [-3.903, 7.998, 20.351], [1.126, 4.885, 20.351], [-0.311, 9.195, 20.351], [-2.466, 9.674, 20.351], [-4.622, 10.153, 20.351], [-0.551, 1.931, 22.136], [-1.269, 4.087, 22.136], [-3.424, 4.566, 22.136], [-5.579, 5.044, 22.136], [0.168, 5.763, 22.136], [-1.987, 6.242, 22.136], [-4.143, 6.721, 22.136], [-6.298, 7.2, 22.136], [1.605, 7.439, 22.136], [-0.551, 7.918, 22.136], [-2.706, 8.397, 22.136], [-4.861, 8.876, 22.136], [-2.706, 2.41, 22.136], [-4.861, 2.889, 22.136], [-3.424, 10.552, 22.136]]}, "run_times": ["search of a film's placings with PET-MAD (100 atoms): 84 s on 16 vCPUs (AMD EPYC).", "r²SCAN+rVV10 relaxation of a slab, 5 runs (40 to 100 atoms): 20 to 54 s each on 16 vCPUs (AMD EPYC, Intel Xeon).", "r²SCAN+rVV10 relaxation of a joined cell (100 atoms): 172 s on 16 vCPUs (Intel Xeon).", "r²SCAN+rVV10 relaxation of a bare slab, 2 runs (40 atoms): 18 to 36 s each on 16 vCPUs (Intel Xeon).", "r²SCAN+rVV10 relaxation of a bare film in the DFT code, 2 runs (60 atoms): 26 to 40 s each on 16 vCPUs (Intel Xeon).", "r²SCAN+rVV10 single point of a crystal (2 atoms): 4 s on 16 vCPUs (Intel Xeon).", "HSE06 single point of a crystal (2 atoms): 6 s on 16 vCPUs (Intel Xeon).", "r²SCAN+rVV10 single point of a joined cell (100 atoms): 9 s on 16 vCPUs (Intel Xeon)."]}